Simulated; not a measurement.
{"title": "Electromigration: the electrons' wind on Si as it jumps into a vacancy of ScSi", "method": "Plane-wave PAW DFT, at 570 eV with a Fermi–Dirac smearing of 0.1 eV and no spin–orbit coupling, in a cell of 128 sites at the cold lattice. r²SCAN relaxed this named jump's ends, from shaken starts, and its path, by a nudged elastic band of five images that also tried three routes to the side, and searched its start and top for lower electronic states. Other routes through the crystal weren't searched here. On a spline through that band, and with no further relaxation, 9 images (half of them by symmetry) gave self-consistent Hamiltonians on 4×4×4 k-points, which the program projected on s, p and d orbitals on 2×2×2. The highest energy is that of a parabola through the top three. The wind is from our own script, and not from that program. It sets each Hamiltonian into the infinite crystal, solves for the scattered waves at the Fermi level (broadened by 0.06 eV) to all orders, fills them as a current would with one relaxation time for all, in both spins, and sums their work on the atom and its yielding neighbours. Between images it interpolates the Hamiltonians by a cubic, and takes more points of that wherever the force peaks. PBEsol and RPBE take the same path, scaled to each one's own volume of the crystal, and start from the same spin state. This is a jump in the bulk, whereas atoms in a thin line mostly move along its boundaries and faces.", "our tests": "From cells of 64 sites to ones of 108 or 125, r²SCAN's K changed by 1 to 11% for the own atoms of Al, Cu and Mo, by 9 µΩ·cm (over half of a value near zero) for Rh's, and by 40% for Ni in NiAl. From about 100 sites to twice as many, it changed by 7% for that jump and by 4% for one of Al in CuAl2. Twice as many images changed it by 2% or less for Mn in Cu and Nb in Al3Nb, by 3 and 12 µΩ·cm (17% and nearly all, of values near zero) for Ir in IrAl and Rh in RhSi, and by 6 to 48% for Co in Cu, Rh, Ir, W and Co2Si, whose electronic state seems to switch on the way. A band of 11 images changed it by at most 5% in five crooked jumps, and twice the broadening raised Mo's by 11%. On unrelaxed jumps in PBEsol, a rough second route through the program's own linear response gave the force at the top within about 15% in Cu and Al and 35% in Mo. The single relaxation time is untested, and matters most where electrons and holes nearly cancel.", "lab check": "This method missed its lab check. Against 14 firmly measured effective charges times resistivities, nearly all in noble or simple metals, the main method had the wrong sign in 1 (sodium, whose cold cell distorted), and erred by a factor of 1.7 on average, with a wrong sign counted as tenfold. Against 14 less certain ones it had the wrong sign in 4, and the factor was 3.3. In transition metals its sign was wrong in 3 of 4. Most measurements include the direct force, and laboratories differ severalfold. We found none for Ru, Mo, Rh, Ir, W or a compound.", "host": {"formula": "ScSi", "structure": "CrB type", "space group": "Cmcm (63)", "a, b and c in r²SCAN, Å": [3.99, 9.893, 3.665]}, "jump": {"sites": "from the Si site to another", "length, Å": 2.43, "in units of a, b and c": [0.0, -0.16, -0.5], "its path, in r²SCAN": "With its copies this jump leads only along chains. By itself it then carries matter only that way, so K along the jump needn't be that of the drift."}, "result": {"about": "K is the current's work over the whole jump, divided by the jump's length, the charge e and the current density. It's negative where the atom is pushed along the electrons' flow, towards the anode, and K over the metal's resistivity is the wind's part of this jump's effective charge Z*. The field's direct force isn't in it. An element's measured Z* combines all the jumps that carry it through the crystal, and a solute's also has the flow of vacancies around it.", "the wind's coefficient K, in µΩ·cm, for a current along the jump": {"r²SCAN": 108, "PBEsol": 125, "RPBE": 134}, "K with the Fermi level 0.05 eV lower and higher, in r²SCAN": [91, 130], "direction": "As calculated, with the current along the jump, the wind pushes it against the electrons' flow in each method, and their range is 21% of their mean. K's real sign may be the opposite, since this method often had the wrong sign against the few, uncertain measurements in transition metals. This record's doubts may reach the sign too.", "K for other currents, over the jump's length in their direction, in r²SCAN": {"along b": 201, "along c": 37}, "the size of its mean force at 10 MA/cm², in r²SCAN, eV/µm": 0.11, "the highest energy over the start, with no current, eV": {"r²SCAN": 0.67, "PBEsol": 0.57, "RPBE": 0.58}, "rates": {"about": "The common logarithm of (kT/h) exp(−E/kT), per second, for this jump once the vacancy is there, with the highest energy as E. The prefactor is assumed, so it may be a power of ten or two off. In our tests, larger cells changed such barriers by up to 7%, or by up to about 2.5 powers of ten at 105 °C.", "105 °C": {"r²SCAN": 4.0, "PBEsol": 5.3, "RPBE": 5.2}, "400 °C": {"r²SCAN": 8.1, "PBEsol": 8.9, "RPBE": 8.8}}}, "along the path, in r²SCAN": {"the atom's progress along the jump at each image, Å": [0.06, 0.3, 0.59, 0.91, 1.21, 1.52, 1.84, 2.13, 2.37], "energy at each image, eV": [0.0, 0.11, 0.36, 0.58, 0.67, 0.58, 0.36, 0.11, 0.0], "K in each stretch between images, µΩ·cm": [-69, 170, 187, 129, 129, 187, 170, -69], "its nearest atoms in r²SCAN, Å": {"at the start": ["1 Si at 2.40", "2 Sc at 2.75", "2 Sc at 2.77", "1 Sc at 2.82"], "at the top": ["4 Sc at 2.70", "2 Si at 2.74"]}, "the whole defect's resistivity, µΩ·cm per at.%": {"by our script, with Ziman's formula, along the jump": {"at the start": 31.4, "at the middle image": 42.2}, "at the start, as a mean over directions": {"by that formula": 59.6, "by the program's own solver, in r²SCAN": 47.7}}}, "doubts": ["Some of these results are doubtful; see the notes after them."], "series": ["The electrons' wind on the host atoms in conductors for wiring"], "structures, in r²SCAN": {"crystal": {"primitive vectors, Å": [[0.0, 0.0, -3.6655], [-3.9902, 0.0, 0.0], [-1.9951, 4.9464, 0.0]], "atoms, Å": ["Sc -1.9951 3.5712 -2.7491", "Sc -3.9902 1.3752 -0.9164", "Si -1.9951 0.7974 -2.7491", "Si -3.9902 4.149 -0.9164"], "supercell, in primitive vectors": [[4, 0, 0], [-2, -1, -2], [2, 3, -2]]}, "the jump's two sites, Å": [[-1.9951, 0.7974, -2.7491], [-1.9951, -0.7974, -4.5818]], "the atom and its nearest at the start, from its first site": ["Si 0.001 -0.07 -0.018", "Si 0 -1.592 1.842", "Sc -1.961 0.561 -1.833", "Sc 1.962 0.563 -1.833", "Sc 1.966 0.577 1.824", "Sc -1.967 0.577 1.824", "Sc 0.001 2.747 0.004", "Sc 1.976 -2.175 0.036", "Sc -1.975 -2.174 0.037", "Si 0.001 -0.071 -3.648", "Si 0.001 0.002 3.684", "Si 3.982 0.001 -0.001", "Si -3.981 0 -0.001", "Si 1.993 3.344 -1.833", "Si -1.993 3.344 -1.833", "Si 1.995 3.354 1.835", "Si -1.995 3.354 1.836", "Si 3.935 -1.595 -1.833", "Si -3.936 -1.595 -1.833", "Sc 0 2.746 -3.67"], "the atom and its nearest at the top, from its first site": ["Si 0 -0.797 -0.916", "Sc 2.093 -2.213 0.039", "Sc -2.093 0.619 -1.872", "Sc 2.093 0.619 -1.873", "Sc -2.092 -2.214 0.04", "Si 0 -1.568 1.714", "Si 0 -0.027 -3.547", "Sc -1.977 -2.138 -3.624", "Sc 1.977 0.543 1.791", "Sc -1.977 0.544 1.791", "Sc 1.978 -2.139 -3.624", "Sc 0 2.74 -0.031", "Sc 0 -4.334 -1.802", "Si -4.008 -0.006 0.005", "Si 4.008 -1.589 -1.838", "Si -4.009 -1.589 -1.838", "Si 4.009 -0.006 0.005", "Sc 0 -4.373 1.844", "Sc 0 2.778 -3.676", "Si 0 -1.585 -5.447", "Si 0 -0.01 3.614"]}, "notes_on_the_results": {"doubts": ["The search found moments, which the wind's runs have, but the path was relaxed without them."]}, "run_times": ["r²SCAN relaxation of the perfect crystal (4 atoms): 29 s on 8 vCPUs (AMD EPYC).", "r²SCAN relaxations and nudged elastic band in the DFT code (127 atoms): 7,527 s on 16 vCPUs (Intel Xeon 6975P-C).", "r²SCAN single points along a jump, with their models in local orbitals, in the DFT code (127 atoms): 3,851 s on 32 vCPUs (AMD EPYC).", "PBEsol stresses of the perfect crystal, for its volume, in the DFT code (4 atoms): 46 s on 8 vCPUs (AMD EPYC).", "PBEsol single points along a jump, with their models in local orbitals, in the DFT code (127 atoms): 1,731 s on 32 vCPUs (AMD EPYC).", "RPBE stresses of the perfect crystal, for its volume, in the DFT code (4 atoms): 41 s on 8 vCPUs (AMD EPYC).", "RPBE single points along a jump, with their models in local orbitals, in the DFT code (127 atoms): 1,973 s on 32 vCPUs (AMD EPYC).", "r²SCAN residual resistivity in the DFT code, in which at least one calculation stopped for want of memory: 695 s on 16 vCPUs (AMD EPYC).", "r²SCAN residual resistivity in the DFT code (127 atoms): 49 s on one H100."]}